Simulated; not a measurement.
{"formula": "Ba3LaAu2Ga6", "space_group": "P6/mmm", "property": "Mössbauer parameters", "of": {"nucleus": "197Au"}, "method": {"name": "r²SCAN", "program": "dft", "known_error": "Those of linear gold(I) were 11 to 38% too small, and those of square-planar gold(III) up to 1.9 mm/s off, most of all where the measured one is near zero."}, "notes": ["Spin–orbit coupling is left out, which can move the gradients at and beside Au. In our tests it moved some heavy elements' by next to nothing, and Bi's in Bi₂Se₃ by over half.", "The line was fitted to shifts from −1.47 to +2.45 mm/s, so one outside that range may be further off."], "values": {"sites": {"Au": {"isomer_shift_mm_per_s": null, "quadrupole_splitting_mm_per_s": 4.99, "Vzz_1e21_V_per_m2": 47.1, "asymmetry": 0, "Vzz_axis": "along c"}}}, "structure": {"cell": {"a": 8.954, "c": 4.747}, "sites": [["Ba", "3f", 0.5, 0, 0], ["La", "1a", 0, 0, 0], ["Au", "2d", "1/3", "2/3", 0.5], ["Ga", "6m", 0.1599, 0.3198, 0.5]], "relaxed_in": "r²SCAN", "starting_structure": "a calculated one, made by putting other elements into a structure from the Materials Project or the Crystallography Open Database and relaxing it with the learned potential PET-OMat"}, "ground_state": {"method": "r²SCAN", "program": "dft", "energy_above_hull_meV_per_atom": 60, "magnetic_order": "none"}, "notes_on_the_results": {"notes": ["The parameters are for atoms at rest. Velocities are for the γ ray of 77.3 keV. The splitting has the sign of eQVzz, for the ground level's tabulated quadrupole moment Q of +547 mb (Stone, IAEA, INDC(NDS)-0833, 2021).", "At Au the isomer shift comes out as +5.01 mm/s.", "By Löwdin's projections in the DFT code, Au's d orbitals hold 9.64 electrons, and dxy + dx²−y² − (dxz + dyz)/2 − dz² is −0.04, with z along the axis of Vzz. These counts move charge from anions to cations, so they compare only between sites with like neighbours, and to about 0.03 electron. A positive imbalance makes Vzz more positive, but uneven p orbitals, which aren't counted, often outweigh it.", "The isomer shift is against a source in Pt, from the density at the nucleus by a straight line that is fitted to the measured shifts of 12 sites. It misses those by nearly a fifth of their range, so the shift isn't given as a value."]}, "run_times": {"this_property": ["r²SCAN single point with electric field gradients (12 atoms, 686 k-points): 87 s on 4 vCPUs (Intel Xeon).", "r²SCAN single point with electric field gradients on a coarser k-mesh as a check (12 atoms, 396 k-points): 26 s on 4 vCPUs (Intel Xeon).", "r²SCAN single point (12 atoms, 396 k-points): 39 s on 4 vCPUs (AMD EPYC).", "Together these used 10 vCPU-minutes."]}}